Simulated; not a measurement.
{"formula": "KTl3Mo2O8", "space_group": "P-3m1", "property": "orbital make-up of the electronic states", "method": {"name": "r²SCAN, with Löwdin's projections of the states", "program": "our DFT code", "known_error": "In our tests on 61 crystals, our DFT code and VASP agreed within 0.05 eV on a centre and 1 point on a share nine times in ten, but another choice of orbitals often changes a share by 10 to 60% of itself, and typically moves a centre by 0.1 eV, or by 0.3 for an early metal's d and 0.7 for a metal's p."}, "notes": ["Our DFT code projects the states on free atoms' orbitals, made orthogonal by Löwdin's method, and our own script averages over energy, so counts and shares are approximate.", "A shell's centre is the mean energy of the middle 80% of its filled states, over all its element's atoms, and its marks are the means around their 10% and 90% points. Its count includes its share of the bonds, so a formally empty shell has one too.", "What a shell has below the lowest energy that is counted, as in the 2s bands of N, O and F, is left out, so its count can be short.", "Energies are from the valence-band top, and states are counted down to −12 eV, or −17 for K 3p and Tl 6s. A shell may have gaps between its marks, so its centre is a mean and needn't be a level. Weight in a distant band can pull a mark far out, and the centre too.", "The shares of the highest filled and the lowest empty state are means over any states that are degenerate with them. Those within 0.3 eV can differ, since a flatter band nearby can outweigh that state.", "The rest of the states lies in shells that aren't named, such as most elements' outer s, or in no orbital, as between the atoms. Most metals' empty p shells aren't projected on, so their neighbours' counts and shares take in part of that weight.", "These states are calculated without spin–orbit coupling, which would split Tl 6p.", "The remaining notes are on the crystal's structure and ground state.", "In a wide-gap oxide of Ti, V, Nb, Ta, Mo or W, the gap in r²SCAN is typically 0 to 15% below the measured edge of absorption, by our tests.", "With spin–orbit coupling a gap in r²SCAN is usually too narrow, so it needn't be nearer the real one than the gap without."], "structure": {"cell": {"a": 6.189, "c": 8.133}, "sites": [["K", "1a", 0, 0, 0], ["Tl", "1b", 0, 0, 0.5], ["Tl", "2d", "1/3", "2/3", 0.1783], ["Mo", "2d", "1/3", "2/3", 0.6923], ["O", "2d", "1/3", "2/3", 0.4741], ["O", "6i", 0.1785, 0.8215, 0.7672]], "relaxed_in": "r²SCAN", "starting_structure": "a calculated one from the Alexandria database"}, "values": {"filled_shells": {"K 3p": {"electrons_per_atom": 5.9, "centre_eV": -11.34, "lower_mark_eV": -11.4, "upper_mark_eV": -11.2}, "Tl 6s": {"electrons_per_atom": 1.8, "centre_eV": -2.85, "lower_mark_eV": -5.2, "upper_mark_eV": -0.6}, "Tl 6p": {"electrons_per_atom": 0.5, "centre_eV": -2.75, "lower_mark_eV": -4.7, "upper_mark_eV": -1.1}, "Mo 4d": {"electrons_per_atom": 3.5, "centre_eV": -3.99, "lower_mark_eV": -5.0, "upper_mark_eV": -2.9}, "O 2p": {"electrons_per_atom": 4.8, "centre_eV": -2.26, "lower_mark_eV": -4.4, "upper_mark_eV": -1.0}}, "shares_within_0.3_eV_of_the_valence_band_top_percent": {"O 2p": 59, "Tl 6s": 35, "Tl 6p": 2, "Mo 4d": 1, "the rest": 3}, "shares_within_0.3_eV_of_the_conduction_band_bottom_percent": {"Mo 4d": 42, "Tl 6p": 33, "O 2p": 19, "the rest": 6}, "shares_of_the_highest_filled_state_percent": {"O 2p": 61, "Tl 6s": 37, "Tl 6p": 1, "the rest": 2}, "shares_of_the_lowest_empty_state_percent": {"Mo 4d": 49, "Tl 6p": 33, "O 2p": 16, "the rest": 2}}, "ground_state": {"method": "r²SCAN", "program": "our DFT code", "energy_above_hull_meV_per_atom": 0, "magnetic_order": "none"}, "notes_on_the_results": {"notes": ["The highest energy at which K 3p holds most of the states is −11.21 eV, and the next band begins 1.35 eV above that."]}, "run_times": {"this_property": ["Our DFT code, r²SCAN single point with density of states (14 atoms, 75 k-points, 847-point k-mesh for the density of states): 7 s on 16 vCPUs (AMD EPYC)."]}}